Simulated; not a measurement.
{"formula": "Sr3Fe2O4Cl2", "space_group": "I4/mmm", "property": "phonon spectrum", "method": {"name": "harmonic phonons by finite displacements in r²SCAN+U", "program": "The DFT code for the forces and phonopy 4.13 for the interpolation, with our own scripts for the force constants and sums", "known_error": "In our tests of r²SCAN on magnetic insulators, mostly with a U, the highest optical frequency at Γ, without any longitudinal shift, was typically 1% from the measured one and at worst 35% (17 crystals), and the entropy, which lacks the spins' part, up to 22% too low (4)."}, "notes": ["The force constants are from frozen waves at 5 distinct wavevectors, on a superlattice that is at least 8 Å across.", "Its magnetic state has less symmetry than its space group, as has any distortion that comes with it, which can split modes, and where it makes two kinds of one named point, the softer is listed.", "The LO–TO splitting is from Born charges and ε∞ found by perturbation theory with PBEsol+U, on the crystal as relaxed in PBEsol+U, with a U of 3.5 eV on Fe, so the longitudinal modes and the highest frequency are less sure than the rest.", "The optical frequencies at Γ are without the shift of the longitudinal modes.", "On a superlattice under 10 Å across the displacements may be off by 5% or more, since it has few of the long waves on which they rest.", "The sums over the modes are given whether or not the crystal survives to each temperature, and leave out anharmonicity, thermal expansion and the spins' part.", "An instability between the calculated wavevectors could be missed, as could a weak one to a uniform strain.", "The Debye temperature is that of a Debye spectrum with the same mean frequency, and can lie far from the usual one, which rests on the sound waves.", "The dispersion's lines are in the reciprocal axes of the conventional cell, and run from Γ up to the wave that doubles the primitive cell. A point with * is interpolated, which is least sure for the lowest branches, and can make a real mode imaginary. At ζ = 0 the longitudinal modes have their shift for that direction. On a superlattice under 10 Å across, a low mode with * can be off by half or more, as one was in our test of HfVGe. The moments make some equivalent directions unlike. Each line is only one of those, and its indices don't say which.", "Wavevectors q are in the reciprocal axes of the conventional cell.", "The remaining notes are on the crystal's structure and ground state.", "In our tests on oxides, the gap in r²SCAN with a U missed measured ones by 0.5 eV on average, and was about as often too wide as too narrow.", "r²SCAN+U can choose the wrong magnetic order, or give one to a crystal that really has none."], "caution": "The crystal's structure or ground state is in some doubt; see the notes after the results.", "structure": {"cell": {"a": 4.023, "c": 22.652}, "sites": [["Sr", "2a", 0, 0, 0], ["Sr", "4e", 0, 0, 0.1516], ["Fe", "4e", 0, 0, 0.4265], ["O", "8g", 0, 0.5, 0.0774], ["Cl", "4e", 0, 0, 0.2955]], "relaxed_in": "r²SCAN+U (U = 2.5 eV on Fe)", "starting_structure": "a calculated one from the Materials Project"}, "values": {"has_imaginary_modes": false, "highest_frequency_cm-1": 639, "optical_frequencies_at_gamma_cm-1": [69, 69, 88, 88, 109, 134, 138, 138, 150, 150, 165, 165, 171, 171, 173, 173, 175, 208, 210, 218, 292, 292, 300, 300, 339, 390, 519, 519, 521, 521], "highest_longitudinal_frequency_at_gamma_cm-1": 589, "frequencies_at_zone_boundary_cm-1": {"q = (0, 0, 1)": [32, 32, 47, 49, 49, 86, 102, 102, 128, 128, 161, 161, 163, 163, 165, 172, 173, 176, 176, 192, 213, 216, 218, 292, 292, 300, 300, 390, 398, 519, 519, 521, 521], "q = (1/2, 0, 1/2)": [86, 102, 109, 110, 110, 119, 122, 123, 132, 140, 140, 145, 159, 159, 171, 175, 178, 195, 197, 224, 259, 265, 265, 272, 275, 328, 338, 384, 414, 498, 503, 526, 571], "q = (1/2, 1/2, 0)": [98, 112, 113, 122, 124, 125, 129, 131, 146, 147, 159, 161, 162, 162, 178, 179, 180, 189, 198, 206, 208, 216, 217, 287, 287, 298, 298, 323, 326, 440, 468, 610, 639]}, "dispersion_cm-1": {"(ζ, 0, 0)": {"ζ = 0": [0, 0, 0, 69, 69, 88, 90, 109, 134, 138, 142, 150, 150, 165, 165, 171, 171, 173, 175, 189, 208, 210, 218, 292, 300, 300, 339, 387, 390, 519, 519, 521, 589], "ζ = 1/2*": [86, 101, 109, 110, 111, 119, 119, 126, 132, 140, 140, 145, 156, 162, 172, 175, 178, 192, 199, 224, 259, 265, 265, 272, 275, 328, 338, 384, 414, 498, 503, 526, 571], "ζ = 1": [32, 32, 47, 49, 49, 86, 102, 102, 128, 128, 161, 161, 163, 163, 165, 172, 173, 176, 176, 192, 213, 216, 218, 292, 292, 300, 300, 390, 398, 519, 519, 521, 521]}, "(ζ, ζ, 0)": {"ζ = 0": [0, 0, 0, 69, 69, 88, 90, 109, 134, 138, 142, 150, 150, 165, 165, 171, 171, 173, 175, 189, 208, 210, 218, 292, 300, 300, 339, 387, 390, 519, 519, 521, 589], "ζ = 1/4*": [71, 81, 97, 107, 108, 117, 121, 134, 140, 146, 147, 149, 155, 166, 177, 185, 193, 200, 204, 218, 221, 227, 236, 277, 280, 284, 309, 411, 441, 444, 449, 580, 626], "ζ = 1/2": [98, 112, 113, 122, 124, 125, 129, 131, 146, 147, 159, 161, 162, 162, 178, 179, 180, 189, 198, 206, 208, 216, 217, 287, 287, 298, 298, 323, 326, 440, 468, 610, 639]}, "(0, 0, ζ)": {"ζ = 0": [0, 0, 0, 69, 69, 88, 88, 109, 138, 138, 150, 150, 162, 165, 171, 171, 173, 173, 175, 191, 208, 218, 221, 292, 292, 300, 300, 390, 395, 519, 519, 521, 521], "ζ = 1/2*": [19, 19, 30, 60, 60, 96, 96, 99, 133, 133, 155, 155, 165, 166, 168, 168, 175, 175, 175, 192, 210, 218, 219, 292, 292, 300, 300, 390, 396, 519, 519, 521, 521], "ζ = 1": [32, 32, 47, 49, 49, 86, 102, 102, 128, 128, 161, 161, 163, 163, 165, 172, 173, 176, 176, 192, 213, 216, 218, 292, 292, 300, 300, 390, 398, 519, 519, 521, 521]}}, "density_of_states": {"bin_width_cm-1": 40, "percent_of_modes": [0, 3, 15, 20, 17, 10, 7, 7, 2, 3, 4, 2, 2, 2, 2, 2]}, "mean_frequency_cm-1": 231, "mean_frequency_by_element_cm-1": {"Sr": 131, "Fe": 220, "O": 352, "Cl": 152}, "debye_temperature_of_the_mean_frequency_K": 444, "widest_gap_cm-1": 0, "zero_point_energy_meV_per_atom": 43.0, "vibrational_free_energy_meV_per_atom": {"50 K": 43, "100 K": 40, "200 K": 26, "298 K": 2, "600 K": -113, "1000 K": -324}, "vibrational_entropy_J_per_K_mol_atoms": {"50 K": 2.0, "100 K": 8.1, "200 K": 19.4, "298 K": 27.7, "600 K": 44.0, "1000 K": 56.5}, "isochoric_heat_capacity_J_per_K_mol_atoms": {"50 K": 5.0, "100 K": 12.7, "200 K": 19.5, "298 K": 22.0, "600 K": 24.1, "1000 K": 24.6}, "isochoric_specific_heat_at_298_K_J_per_g_K": 0.476, "mean_on_site_force_constant_N_per_m": {"Sr": 102, "Fe": 185, "O": 136, "Cl": 52}, "rms_displacement_along_one_axis_at_298_K_Å": {"Sr": 0.085, "Fe": 0.074, "O": 0.092, "Cl": 0.108}, "rms_displacement_along_one_axis_at_0_K_Å": {"Sr": 0.041, "Fe": 0.041, "O": 0.061, "Cl": 0.058}, "rms_displacement_by_axis_at_298_K_Å": {"Sr": {"c": 0.09, "perpendicular to c": 0.083}, "Fe": {"c": 0.087, "perpendicular to c": 0.067}, "O": {"c": 0.116, "perpendicular to c": 0.078}, "Cl": {"c": 0.105, "perpendicular to c": 0.11}}}, "ground_state": {"method": "r²SCAN+U", "program": "dft", "energy_above_hull_meV_per_atom": 41, "magnetic_order": "antiferromagnetic"}, "notes_on_the_results": {"notes": ["The zone's boundary is listed only where a wave doubles the cell. The softest mode there has 55% of its kinetic energy on Sr, 27% on Fe and 15% on O, and moves the atoms mostly perpendicular to c.", "The spectrum has no gap wider than 6 cm⁻¹.", "The forces are those of its calculated antiferromagnetic order at 0 K.", "The remaining notes are on the crystal's structure and ground state.", "The lowest calculated mixture of competing phases rests on the fitted energy of Fe, with which that metal's compounds are usually off by 0.1 eV for each of its atoms, and seldom by over 0.3. Alloys and other metal-rich compounds of Fe are left out in r²SCAN+U, and one of them might lower the mixture."]}, "run_times": {"this_property": ["r²SCAN+U single point, 49 runs (spin-polarised): from 19 s (22 atoms, 60 k-points) to 1.8 min (44 atoms, 30 k-points) on 16 vCPUs, summing to 54 min.", "PBEsol+U single point, 5 runs (22 atoms, spin-polarised): from 9 s (20 k-points, light settings) to 26 s (100 k-points) on 4 vCPUs (AMD EPYC), summing to 82 s.", "PBEsol+U search for the lowest filling of the orbitals, 2 runs (22 atoms, 9 k-points, spin-polarised, light settings): 7 to 30 s each on 4 vCPUs (AMD EPYC).", "PBEsol+U relaxation (22 atoms, 36 k-points, spin-polarised, 6 steps): 16 s on 16 vCPUs (AMD EPYC).", "PBEsol+U single point with band energies, 3 runs (22 atoms, 100 k-points, spin-polarised): from 14 s (bands at 7 k-points) to 26 s (bands at 42 k-points) on 16 vCPUs (AMD EPYC), summing to 62 s.", "PBEsol+U DFPT permittivity and Born charges with their ground state (22 atoms, 48 k-points, further k-points of its own for the field's response, spin-polarised): 61 s on 16 vCPUs (AMD EPYC).", "phonopy, phonon spectrum and thermal properties from given force constants (11 atoms): 3 s on 4 vCPUs (AMD EPYC).", "phonopy, phonon density of states from given force constants (11 atoms): 2 s on 4 vCPUs (AMD EPYC).", "phonopy, phonon dispersion from given force constants (11 atoms): 2 s on 4 vCPUs (AMD EPYC).", "Together these used 15 vCPU-hours."]}}